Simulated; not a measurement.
{"formula": "YPd4Au8", "space_group": "I4/mmm", "property": "electric field gradients and quadrupole couplings", "method": {"name": "r²SCAN", "program": "our DFT code", "known_error": "These runs use's own PAW data, which differ from the ground state's."}, "notes": ["The gradients are for atoms at rest. Vzz is the tensor's principal value of largest size. A coupling is the size of eQVzz/h, for the isotope's tabulated quadrupole moment Q (Stone, IAEA, INDC(NDS)-0833, 2021). A site's number counts its element's sites in the structure's order.", "Spin–orbit coupling is left out, which can move the gradients at and beside Au. In our tests it moved some heavy elements' by next to nothing, and Bi's in Bi₂Se₃ by over half."], "caution": "Some of these results are doubtful; see the notes after them.", "structure": {"cell": {"a": 9.162, "c": 5.613}, "sites": [["Y", "2a", 0, 0, 0], ["Pd", "8f", 0.25, 0.25, 0.25], ["Au", "8i", 0.3322, 0, 0], ["Au", "8j", 0.2823, 0.5, 0]], "relaxed_in": "r²SCAN", "starting_structure": "a calculated one from the Alexandria database"}, "values": {"sites": {"Y": {"Vzz_1e21_V_per_m2": 4.56, "asymmetry": 0.0}, "Pd": {"Vzz_1e21_V_per_m2": -5.33, "asymmetry": 0.52, "isotope": "105Pd", "quadrupole_coupling_size_MHz": 85.1, "highest_NQR_line_MHz": 24.4}, "Au1": {"Vzz_1e21_V_per_m2": 19.7, "asymmetry": 0.7, "Vzz_axis": "at right angles to c (along its bonds to Au and Y)", "isotope": "197Au", "quadrupole_coupling_size_MHz": 261, "highest_NQR_line_MHz": 141}, "Au2": {"Vzz_1e21_V_per_m2": -21.1, "asymmetry": 0.26, "Vzz_axis": "at right angles to c", "isotope": "197Au", "quadrupole_coupling_size_MHz": 279, "highest_NQR_line_MHz": 141}}}, "ground_state": {"method": "r²SCAN", "program": "our DFT code", "energy_above_hull_meV_per_atom": 53, "magnetic_order": "none"}, "notes_on_the_results": {"notes": ["By Löwdin's projections in our DFT code, Au1's d orbitals hold 9.75 electrons, and dxy + dx²−y² − (dxz + dyz)/2 − dz² is +0.02, with z along the axis of Vzz; Au2's d orbitals hold 9.73 electrons, and dxy + dx²−y² − (dxz + dyz)/2 − dz² is +0.03, with z along the axis of Vzz. These counts move charge from anions to cations, so they compare only between sites with like neighbours, and to about 0.03 electron. A positive imbalance makes Vzz more positive, but uneven p orbitals, which aren't counted, often outweigh it.", "The gradient at Pd is what is left of large parts that cancel. In our repeats of gradients over 0.3 × 10²¹ V/m² that passed our other checks, our DFT code's and VASP's sizes differed by over a quarter at 3 of 36 sites of Pd.", "The gradient at Au1 and Au2 is less sure than the known error says. Those of linear gold(I) were 11 to 38% too small, and those of square-planar gold(III) up to 1.9 mm/s off, most of all where the measured one is near zero.", "At Y and Pd, a coarser mesh of k-points may change the gradient by up to a quarter, or by 0.04 × 10²¹ V/m² where it is small."]}, "run_times": {"this_property": ["Our DFT code, r²SCAN single point with electric field gradients (13 atoms, 864 k-points): 1.7 min on 4 vCPUs (Intel Xeon).", "Our DFT code, r²SCAN single point with electric field gradients on a coarser k-mesh as a check (13 atoms, 384 k-points): 56 s on 4 vCPUs (Intel Xeon).", "Our DFT code, r²SCAN single point (13 atoms, 384 k-points): 61 s on 4 vCPUs (Intel Xeon).", "Together these used 15 vCPU-minutes."]}}